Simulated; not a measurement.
{"material": "amorphous SiO₂/largely crystalline HfO₂ with an oxide layer of 75% Po and 25% Ra", "family": "dipole layers between amorphous silica and largely crystalline hafnia", "design": {"dopant": "Ra", "codopant": "Po", "share": 75}, "added_cations_1e14_per_cm2": {"Po": 5.44, "Ra": 1.81}, "method": "Learned potentials made this structure. NEP89 quenched the two films, and PET-MAD relaxed them, and then, with every mass set to 25 u, melted the middle of the stack at 5000 K, held it at 3200 K for 4.5 ps, cooled it to 1400 K in 9 ps and then to 100 K, and relaxed it. r²SCAN at 500 eV (PAW, Γ point, dipole correction) then relaxed it for up to 12 steps, towards 0.12 eV/Å. Atoms tagged 0 stayed where the potentials put them, and those tagged 2 moved as one body. The undoped stacks' and crystalline oxides' values were calculated beforehand in the DFT code, with the same PAW files. A threshold shift is the vacuum step of a blank, which is the same stack with a layer of HfO₂, less this stack's.", "check_against_measurements": "This method missed its check: for six elements, differences between mean shifts were 0.32 V off, where 0.25 was allowed and predicting no change gives 0.44. That supports a large change's direction, and not its size. The other quantities are unchecked. No measured shift was compared for Po. No measured shift was compared for Ra.", "limits": "There is no silicon channel, gate metal or fixed charge, and the layer was put at the interface by hand. The potentials have no explicit long-range electrostatics. PET-MAD's energies favour large dipoles more than r²SCAN's do, so it probably exaggerates differences between layers. The slab's free faces can set its gap. The melt's height is fixed by an assumed volume for each oxide, which the added thickness mostly repeats.", "note": "This is one small glass. Its step scatters from glass to glass by 0.6 to 1.2 V, depending on the layer, so only the mean of many is a prediction. A state's shares are as the DFT code divides it among the atoms, and another division would give other shares.", "zero_of_the_shifts": "The blank only adds HfO₂ to HfO₂, which should shift nothing, yet its vacuum step lies 0.26 ± 0.05 V from that of the stack with no layer, for an unknown cause. So the zero of these shifts is unsure by about that much, and those from the blank were mostly more negative than the measured ones.", "threshold_shift_of_all_cells_V": {"mean": -1.266, "standard_error": 0.074, "cells": 126, "mean_from_the_stack_with_no_layer": -0.997}, "r2SCAN": {"vacuum_step_hafnia_less_silica_eV": -1.407, "slab_gap_eV": 2.75, "highest_filled_state_shares": {"O": 0.95, "Si": 0.03, "Hf": 0.0, "Po": 0.01, "Ra": 0.0}, "lowest_empty_state_shares": {"O": 0.46, "Si": 0.0, "Hf": 0.02, "Po": 0.5, "Ra": 0.01}, "threshold_shift_V": -0.007, "largest_force_left_eV_per_angstrom": 0.095, "dopants": {"Po": {"effective_coordination_number": 3.49, "oxygen_bond_angstrom": 2.063, "share_of_its_oxygens_on_Si": 0.33, "share_of_its_oxygens_on_Hf": 0.28}, "Ra": {"effective_coordination_number": 5.38, "oxygen_bond_angstrom": 2.833, "share_of_its_oxygens_on_Si": 0.2, "share_of_its_oxygens_on_Hf": 0.5}}, "Si_O_Si_bridges": 44, "oxygens_on_one_Si": 9, "O_O_bonds": 0}, "structure_from_the_learned_potentials": {"cell_angstrom": [10.5, 10.5, 30.0], "elements": "O O O O O Si Si O Si Si Si O Si Si O O O Si O Si Si O O Si Si Si O O O O O Si O O O O O O O O Si O O O Si O O O O O O O O Si O O O Si Si O Si Si Si O Si O Si O O O O O Hf O O O Hf O Hf O O O O O O O Hf O O O Hf Hf O O O O Hf O O O O O O Hf Hf O Hf O Hf O O Hf O O Hf Hf O O Hf O Hf O Hf O Hf O Hf O O Hf O Hf O O Hf O O O O O O O Hf Hf Po O Ra O Ra Po O O O O O O O Po Po O Po O O O O Po", "tags": "1010110000001111001011010011000100110011101000010101110010110100101101102112222212121122122122212121111111122221112221122112111222121212212112111111111111111111111111", "positions_angstrom": [[0.623, 8.514, 12.028], [6.463, 9.793, 5.447], [2.788, 6.118, 16.025], [7.145, 3.904, 5.827], [5.623, 1.804, 16.127], [9.404, 0.786, 9.22], [5.062, 9.721, 6.285], [4.737, 3.018, 6.371], [2.286, 0.317, 6.364], [1.471, 7.931, 7.633], [6.609, 5.971, 8.72], [3.157, 4.156, 8.101], [1.996, 5.656, 11.955], [1.466, 7.104, 15.982], [1.218, 7.944, 9.208], [2.45, 5.528, 10.369], [5.326, 6.929, 8.345], [5.747, 4.28, 6.562], [3.145, 0.751, 15.977], [3.699, 2.698, 7.56], [0.676, 8.912, 10.407], [2.507, 4.25, 12.675], [3.79, 0.089, 5.728], [0.809, 0.972, 13.56], [8.681, 3.822, 6.395], [6.807, 9.943, 8.714], [10.137, 10.13, 10.04], [4.416, 8.112, 10.834], [4.597, 8.189, 6.175], [6.177, 4.528, 8.113], [0.676, 4.201, 8.739], [4.868, 1.747, 10.385], [8.748, 3.639, 8.015], [8.982, 10.395, 5.507], [2.159, 9.75, 10.444], [6.626, 6.35, 10.33], [1.889, 9.407, 7.076], [8.011, 6.479, 7.999], [9.725, 2.223, 9.952], [7.769, 0.673, 9.195], [2.141, 4.291, 9.368], [4.516, 2.015, 8.779], [1.17, 9.951, 14.069], [9.978, 0.842, 7.724], [9.97, 1.032, 6.108], [5.452, 10.163, 7.824], [8.366, 7.775, 5.684], [2.071, 2.974, 10.318], [2.732, 6.909, 7.381], [1.832, 1.638, 12.528], [0.962, 0.732, 5.5], [4.571, 0.19, 10.762], [4.149, 2.543, 11.621], [3.552, 9.481, 11.19], [9.45, 2.54, 5.748], [2.49, 1.681, 7.238], [6.633, 7.895, 12.377], [7.912, 9.303, 6.026], [6.007, 7.842, 10.884], [6.681, 8.989, 9.983], [9.066, 6.73, 6.739], [1.787, 8.423, 13.211], [4.341, 6.862, 7.036], [4.889, 5.607, 6.131], [2.602, 2.852, 11.832], [9.337, 5.275, 6.057], [9.718, 3.716, 9.28], [6.374, 2.219, 10.707], [0.046, 7.358, 7.069], [7.448, 8.147, 15.067], [8.941, 4.669, 10.34], [7.828, 9.237, 7.659], [9.687, 9.374, 23.013], [7.172, 0.405, 13.533], [2.189, 8.408, 16.684], [0.3, 0.624, 22.734], [7.019, 7.624, 24.104], [5.867, 2.374, 24.544], [4.428, 2.372, 23.024], [3.059, 9.366, 24.486], [9.42, 9.404, 20.946], [0.615, 5.875, 24.549], [9.403, 2.427, 20.828], [5.868, 5.878, 24.544], [4.06, 3.691, 18.721], [0.992, 2.2, 17.414], [7.019, 4.125, 24.109], [3.058, 5.869, 24.497], [1.702, 9.362, 20.9], [0.301, 4.122, 22.737], [9.684, 2.374, 23.016], [3.067, 7.71, 20.413], [3.022, 0.623, 22.539], [5.548, 4.122, 22.728], [3.059, 2.365, 24.502], [9.423, 4.14, 18.713], [9.686, 5.874, 23.012], [4.221, 2.354, 20.924], [0.616, 2.372, 24.553], [6.971, 5.9, 20.293], [1.389, 4.495, 19.263], [7.558, 3.348, 13.612], [9.713, 0.622, 19.026], [5.564, 2.366, 19.245], [0.004, 5.95, 18.8], [4.269, 9.42, 20.814], [0.286, 9.232, 19.475], [5.549, 7.62, 22.718], [4.43, 5.87, 23.023], [3.025, 7.61, 22.538], [8.306, 2.378, 24.481], [8.086, 7.479, 20.467], [6.909, 2.373, 20.768], [3.76, 5.861, 20.853], [1.767, 7.62, 24.123], [1.766, 4.119, 24.129], [8.275, 4.124, 22.525], [9.36, 7.73, 18.887], [4.162, 7.491, 16.735], [8.275, 0.628, 22.524], [7.016, 0.625, 24.107], [5.233, 9.392, 16.946], [2.829, 0.555, 20.391], [8.306, 9.375, 24.474], [3.014, 4.014, 20.362], [1.733, 10.426, 18.677], [8.146, 0.649, 20.358], [3.023, 4.112, 22.545], [0.616, 9.372, 24.551], [4.432, 9.371, 23.015], [4.331, 7.827, 18.772], [1.768, 0.62, 24.125], [9.07, 0.051, 15.781], [0.303, 7.625, 22.729], [7.958, 4.14, 20.26], [5.868, 9.374, 24.537], [8.307, 5.878, 24.476], [9.538, 5.858, 20.792], [8.277, 7.622, 22.522], [6.985, 9.173, 20.203], [4.59, 8.121, 14.782], [5.546, 0.624, 22.722], [0.212, 2.573, 19.212], [5.434, 9.636, 18.994], [4.985, 0.106, 15.274], [5.559, 6.142, 16.265], [8.078, 2.726, 16.221], [1.032, 7.574, 14.494], [3.167, 3.544, 16.26], [8.748, 9.617, 14.08], [0.874, 1.826, 14.941], [9.559, 7.705, 10.295], [6.906, 3.642, 18.559], [9.788, 0.872, 13.014], [0.385, 5.509, 12.068], [2.561, 6.957, 12.665], [1.4, 7.354, 19.371], [1.171, 0.312, 16.472], [7.838, 2.006, 12.206], [3.149, 9.353, 12.779], [9.087, 6.331, 11.556], [0.318, 6.331, 16.838], [4.24, 0.733, 18.927], [1.719, 2.253, 20.473], [6.801, 0.728, 18.781], [6.106, 6.876, 14.316]]}, "structure_after_r2SCAN": {"cell_angstrom": [10.5, 10.5, 30.0], "elements": "O O O O O Si Si O Si Si Si O Si Si O O O Si O Si Si O O Si Si Si O O O O O Si O O O O O O O O Si O O O Si O O O O O O O O Si O O O Si Si O Si Si Si O Si O Si O O O O O Hf O O O Hf O Hf O O O O O O O Hf O O O Hf Hf O O O O Hf O O O O O O Hf Hf O Hf O Hf O O Hf O O Hf Hf O O Hf O Hf O Hf O Hf O Hf O O Hf O Hf O O Hf O O O O O O O Hf Hf Po O Ra O Ra Po O O O O O O O Po Po O Po O O O O Po", "tags": "1010110000001111001011010011000100110011101000010101110010110100101101102112222212121122122122212121111111122221112221122112111222121212212112111111111111111111111111", "positions_angstrom": [[0.603, 8.526, 12.027], [6.463, 9.793, 5.447], [3.01, 6.304, 15.926], [7.145, 3.904, 5.827], [5.913, 1.957, 16.491], [9.4, 0.776, 9.212], [5.062, 9.721, 6.285], [4.737, 3.018, 6.371], [2.286, 0.317, 6.364], [1.471, 7.931, 7.633], [6.609, 5.971, 8.72], [3.157, 4.156, 8.101], [1.99, 5.688, 11.954], [1.637, 7.203, 15.988], [1.226, 7.955, 9.21], [2.425, 5.548, 10.362], [5.326, 6.929, 8.345], [5.747, 4.28, 6.562], [3.4, 0.848, 15.957], [3.699, 2.698, 7.56], [0.677, 8.918, 10.405], [2.527, 4.296, 12.674], [3.79, 0.089, 5.728], [0.977, 1.099, 13.56], [8.681, 3.822, 6.395], [6.807, 9.943, 8.714], [10.116, 10.122, 10.053], [4.431, 8.165, 10.838], [4.597, 8.189, 6.175], [6.177, 4.528, 8.113], [0.676, 4.201, 8.739], [4.928, 1.798, 10.379], [8.748, 3.639, 8.015], [8.982, 10.395, 5.507], [2.156, 9.762, 10.452], [6.629, 6.357, 10.326], [1.889, 9.407, 7.076], [8.011, 6.479, 7.999], [9.744, 2.21, 9.935], [7.771, 0.678, 9.172], [2.14, 4.3, 9.365], [4.516, 2.015, 8.779], [1.16, 10.032, 14.011], [9.978, 0.842, 7.724], [9.97, 1.032, 6.108], [5.452, 10.163, 7.824], [8.366, 7.775, 5.684], [2.067, 2.995, 10.332], [2.732, 6.909, 7.381], [2.08, 1.643, 12.534], [0.962, 0.732, 5.5], [4.54, 0.275, 10.82], [4.255, 2.752, 11.527], [3.556, 9.525, 11.202], [9.45, 2.54, 5.748], [2.49, 1.681, 7.238], [6.686, 7.912, 12.344], [7.912, 9.303, 6.026], [6.016, 7.858, 10.881], [6.689, 9.004, 9.983], [9.066, 6.73, 6.739], [1.801, 8.471, 13.192], [4.341, 6.862, 7.036], [4.889, 5.607, 6.131], [2.697, 2.923, 11.811], [9.337, 5.275, 6.057], [9.724, 3.701, 9.273], [6.456, 2.16, 10.732], [0.046, 7.358, 7.069], [7.696, 8.356, 15.008], [8.962, 4.624, 10.377], [7.828, 9.237, 7.659], [10.054, 9.403, 22.993], [7.359, 0.587, 13.555], [2.286, 8.521, 16.739], [0.667, 0.653, 22.714], [7.386, 7.652, 24.084], [6.234, 2.403, 24.523], [4.795, 2.401, 23.004], [3.426, 9.394, 24.466], [9.808, 9.435, 20.916], [0.982, 5.903, 24.529], [9.759, 2.461, 20.826], [6.235, 5.906, 24.523], [4.378, 3.696, 18.657], [1.246, 2.338, 17.391], [7.387, 4.154, 24.089], [3.425, 5.898, 24.477], [2.081, 9.406, 20.843], [0.668, 4.151, 22.717], [10.052, 2.403, 22.996], [3.423, 7.726, 20.405], [3.389, 0.651, 22.518], [5.915, 4.151, 22.708], [3.426, 2.393, 24.482], [9.773, 4.167, 18.719], [10.053, 5.903, 22.992], [4.611, 2.382, 20.871], [0.983, 2.4, 24.533], [7.341, 5.944, 20.28], [1.737, 4.53, 19.296], [7.632, 3.536, 13.562], [10.044, 0.678, 19.002], [5.918, 2.388, 19.093], [0.347, 5.974, 18.834], [4.637, 9.436, 20.816], [0.659, 9.268, 19.438], [5.916, 7.649, 22.698], [4.798, 5.899, 23.003], [3.392, 7.639, 22.518], [8.674, 2.407, 24.461], [8.46, 7.515, 20.457], [7.257, 2.395, 20.677], [4.142, 5.888, 20.823], [2.135, 7.648, 24.103], [2.133, 4.148, 24.109], [8.642, 4.153, 22.504], [9.724, 7.772, 18.872], [4.346, 7.677, 16.695], [8.642, 0.657, 22.504], [7.383, 0.654, 24.087], [5.56, 9.486, 16.967], [3.201, 0.608, 20.378], [8.674, 9.404, 24.454], [3.406, 4.036, 20.328], [2.035, 10.579, 18.643], [8.493, 0.676, 20.331], [3.39, 4.141, 22.525], [0.984, 9.401, 24.53], [4.799, 9.399, 22.995], [4.595, 7.911, 18.726], [2.135, 0.649, 24.105], [9.277, 0.212, 15.77], [0.67, 7.654, 22.709], [8.286, 4.166, 20.235], [6.235, 9.403, 24.517], [8.674, 5.907, 24.456], [9.909, 5.908, 20.782], [8.645, 7.651, 22.502], [7.348, 9.194, 20.241], [4.814, 8.36, 14.756], [5.913, 0.653, 22.702], [0.573, 2.632, 19.254], [5.796, 9.645, 19.033], [5.32, 0.356, 15.477], [5.751, 6.354, 16.293], [8.514, 2.898, 16.226], [1.118, 7.678, 14.528], [3.394, 3.726, 16.197], [8.983, 9.827, 14.061], [1.122, 1.948, 14.929], [9.562, 7.659, 10.275], [7.261, 3.718, 18.518], [9.946, 1.158, 13.018], [0.378, 5.545, 12.112], [2.555, 6.993, 12.649], [1.752, 7.366, 19.382], [1.439, 0.486, 16.515], [7.954, 2.161, 12.215], [3.155, 9.376, 12.78], [9.094, 6.3, 11.533], [0.574, 6.33, 16.846], [4.588, 0.713, 18.915], [2.095, 2.297, 20.483], [7.159, 0.703, 18.761], [6.303, 7.083, 14.36]]}, "run_times": ["melt and quench of 2 cells with the learned potential PET-MAD, 64 runs (166 atoms): 2,063 to 6,003 s each on 4 vCPUs (AMD EPYC, Intel Xeon).", "r²SCAN relaxation, 128 runs (166 atoms): 557 to 3,109 s each on 16 vCPUs (AMD EPYC, Intel Xeon).", "HSE06 single point, 4 runs (166 atoms): 847 to 1,569 s each on 16 vCPUs (AMD EPYC, Intel Xeon)."]}